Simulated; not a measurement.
{"formula": "Cs2RbPu3F12", "space_group": "R-3m", "property": "orbital make-up of the electronic states", "method": {"name": "r²SCAN+U (U = 1 eV on Pu), with Löwdin's projections of the states", "program": "dft", "known_error": "We haven't tested it with a U on an f shell, and without a U another choice of orbitals often changes a share by 10 to 60% of itself, and typically moves a centre by 0.1 eV, or by 0.3 for an early metal's d and 0.7 for a metal's p."}, "notes": ["The DFT code projects the states on free atoms' orbitals, made orthogonal by Löwdin's method, and our own script averages over energy, so counts and shares are approximate.", "A shell's centre is the mean energy of the middle 80% of its filled states, over all its element's atoms, and its marks are the means around their 10% and 90% points. Its count includes its share of the bonds, so a formally empty shell has one too.", "What a shell has below the lowest energy that is counted, as in the 2s bands of N, O and F, is left out, so its count can be short.", "Energies are from the valence-band top, and states are counted down to −12 eV, or −17 for Cs 5p and Rb 4p. A shell may have gaps between its marks, so its centre is a mean and needn't be a level. Weight in a distant band can pull a mark far out, and the centre too.", "The U lowers the filled states of the shell that it acts on and raises the empty ones, so these figures depend on its size.", "In reality the 5f states of Pu are much changed by spin–orbit coupling and by correlation, which are left out, so their figures are only a rough guide.", "The shares of the highest filled and the lowest empty state are means over any states that are degenerate with them. Those within 0.3 eV can differ, since a flatter band nearby can outweigh that state.", "The rest of the states lies in shells that aren't named, such as most elements' outer s, or in no orbital, as between the atoms. Most metals' empty p shells aren't projected on, so their neighbours' counts and shares take in part of that weight.", "The empty d shell of Cs isn't projected on, so the other atoms' shares take in part of that weight.", "The d shell of Pu is wide enough to take in part of the neighbours' states, so its weight in the filled states can be too high.", "These states are calculated without spin–orbit coupling, which would split Cs 5p and Rb 4p.", "The remaining notes are on the crystal's structure and ground state.", "With spin–orbit coupling a gap in r²SCAN+U is usually too narrow, so it needn't be nearer the real one than the gap without.", "r²SCAN+U can choose the wrong magnetic order, or give one to a crystal that really has none."], "caution": "The crystal's structure or ground state is in some doubt; see the notes after the results.", "values": {"filled_shells": {"Cs 5p": {"electrons_per_atom": 5.9, "centre_eV": -8.81, "lower_mark_eV": -8.9, "upper_mark_eV": -8.4}, "Rb 4p": {"electrons_per_atom": 6.0, "centre_eV": -11.09, "lower_mark_eV": -11.2, "upper_mark_eV": -11.0}, "Pu 6d": {"electrons_per_atom": 0.9, "centre_eV": -6.0, "lower_mark_eV": -7.3, "upper_mark_eV": -4.6}, "Pu 5f": {"electrons_per_atom": 5.2, "centre_eV": -0.6, "lower_mark_eV": -3.0, "upper_mark_eV": -0.1}, "F 2p": {"electrons_per_atom": 5.6, "centre_eV": -5.32, "lower_mark_eV": -6.5, "upper_mark_eV": -4.4}}, "shares_within_0.3_eV_of_the_valence_band_top_percent": {"Pu 5f": 96, "F 2p": 3, "the rest": 1}, "shares_within_0.3_eV_of_the_conduction_band_bottom_percent": {"Pu 5f": 92, "F 2p": 5, "Pu 6d": 1, "the rest": 3}, "shares_of_the_highest_filled_state_percent": {"Pu 5f": 97, "F 2p": 3, "the rest": 1}, "shares_of_the_lowest_empty_state_percent": {"Pu 5f": 94, "F 2p": 3, "Pu 6d": 2, "the rest": 2}, "other_spins_edge_below_the_valence_band_top_eV": 4.09, "other_spins_edge_above_the_conduction_band_bottom_eV": 0.28, "top_and_bottom_have_opposite_spins": false}, "structure": {"cell": {"a": 8.783, "c": 19.524}, "sites": [["Cs", "6c", 0, 0, 0.3738], ["Rb", "3a", 0, 0, 0], ["Pu", "9d", 0.5, 0, 0.5], ["F", "18h", 0.1218, 0.8782, 0.1416], ["F", "18h", 0.144, 0.856, 0.7212]], "relaxed_in": "r²SCAN+U (U = 1 eV on Pu)", "starting_structure": "a calculated one from the Alexandria database"}, "ground_state": {"method": "r²SCAN+U", "program": "dft", "energy_above_hull_meV_per_atom": 134, "magnetic_order": "ferromagnetic", "kind_of_order_is_decided_in_this_method": false}, "notes_on_the_results": {"notes": ["The highest energy at which Cs 5p holds most of the states is −8.72 eV, and the next band begins 1.45 eV above that. The highest energy at which Rb 4p holds most of the states is −10.97 eV, and the next band begins 2.05 eV above that.", "The remaining notes are on the crystal's structure and ground state.", "The ground state's moments on plutonium are the spins alone, without the orbital moments that spin–orbit coupling brings. The real moments on plutonium, and their order, may be quite different, or they may vanish.", "The magnetic order is undecided, since the lowest states are too close to rank with confidence.", "An order of the f orbitals shifts atoms by up to 0.02 Å, which is averaged out in the structure that is given.", "The electrons with a U may settle in several states, and this is the lowest that a search found in this cell."]}, "run_times": {"this_property": ["r²SCAN+U single point with density of states (18 atoms, 4×4×4 k-mesh, 8×8×8 k-mesh for the density of states, spin-polarised): 80 s on 16 vCPUs (AMD EPYC)."]}}